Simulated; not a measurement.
{"formula": "LaBr3", "space_group": "P6_3/m", "property": "relaxed structure and ground state", "method": {"name": "LDA", "program": "dft", "in_general": "The crystal is relaxed with density functional theory in a plane-wave PAW code, using LDA, the local density approximation, with spin. DFT starts from a learned potential's guess (PET-MAD or PET-OMat) where that lies near the starting structure, and from the starting structure too where the guess goes far. A few collinear magnetic orders are tried wherever a moment survives, and the relaxation keeps the starting symmetry unless such an order lowers it. All this is at 0 K, for perfectly ordered crystals, without zero-point energy, spin–orbit coupling, a Hubbard U or long-range dispersion forces.", "caveats": ["Its PAW files were made for PBE, and in tests two programs' LDA formation energies typically differed by 0.01 eV per atom, and by 0.02 in oxides."]}, "values": {"volume_Å3_per_atom": 29.05, "density_g_per_cm3": 5.41, "formation_energy_eV_per_atom": -2.05, "band_gap_eV": 3.1, "least_direct_gap_eV": 3.1, "magnetic_order": "none"}, "structure": {"cell": {"a": 7.793, "c": 4.418}, "sites": [["La", "2c", "1/3", "2/3", 0.25], ["Br", "6h", 0.3829, 0.0851, 0.25]], "relaxed_in": "LDA", "starting_structure": "a measured one from the Crystallography Open Database", "before_relaxation": {"space_group": "P6_3/m", "cell": {"a": 7.965, "c": 4.512}, "sites": [["La", "2c", "1/3", "2/3", 0.25], ["Br", "6h", 0.3851, 0.0863, 0.25]]}}, "measured": ["Measured at an unlisted temperature: a = 7.965 Å and c = 4.512 Å (Krämer et al., Zeitschrift für anorganische und allgemeine Chemie 575, 61, 1989; COD 1540318). The relaxed volume is 6.3% smaller. In the measured cell, the relaxed fractional coordinates put every atom within 0.02 Å of its measured place."], "notes_on_the_results": {"notes": ["Relaxed LaBr₃: space group P6_3/m, 8 atoms in the primitive cell, 29.05 Å³ per atom, 5.41 g/cm³", "Neighbours: La has 9 Br (6 at 3.04 and 3 at 3.09 Å) [LaBr₉ tricapped trigonal prism]. Br has 3 La (2 at 3.04 and 1 at 3.09 Å).", "Formation energy: −2.050 eV per atom, from double hcp La (space group P6_3/mmc) and solid Br₂ (space group Cmce).", "Magnetism: no moments survive from a start with parallel spins.", "Band gap (LDA): 3.10 eV, direct, at Γ."]}, "run_times": {"this_calculation": ["LDA single point, 2 runs (8 atoms): 5 s (45 k-points, spin-polarised) and 6 s (225 k-points) on 4 vCPUs (Intel Xeon).", "LDA relaxation (8 atoms, 45 k-points, 5 steps): 21 s on 4 vCPUs (Intel Xeon).", "LDA single point with band energies, 2 runs (8 atoms, 45 k-points): 6 s (bands at 11 k-points) and 7 s (bands at 52 k-points) on 4 vCPUs (AMD EPYC).", "Together these used 3.0 vCPU-minutes."]}}